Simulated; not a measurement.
{"formula": "MgTiZnGa", "space_group": "Pmmm", "property": "magnetic ground state among collinear orders", "method": {"name": "r²SCAN", "program": "dft", "known_error": "On metals with no moment on V to Ni or in an f shell in our tests, it told rightly whether a magnet has a net moment or is an antiferromagnet in 4 of 7, gave moments to 7 of 18 that have no magnetic order, and made weak magnets' moments several times too large. Its competing phases and elements may have used any of our builds. Put on one zero, their energies agreed within 0.13 meV per atom in nine of ten, but about one magnetic run in fifty ended in another state."}, "notes": ["The moments are spins alone, and a site's is that within a sphere whose radius is about 0.4 of its atom's shortest bond.", "r²SCAN can give a metal moments that are too large, or that the real one lacks, and can choose the wrong order."], "caution": "Some of these results are doubtful; see the notes after them.", "structure": {"cell": {"a": 3.816, "b": 4.021, "c": 4.189}, "sites": [["Mg", "1a", 0, 0, 0], ["Ti", "1g", 0, 0.5, 0.5], ["Zn", "1f", 0.5, 0.5, 0], ["Ga", "1d", 0.5, 0, 0.5]], "relaxed_in": "r²SCAN", "starting_structure": "a calculated one from the Alexandria database"}, "values": {"magnetic_order": "antiferromagnetic", "kind_of_order_is_decided_in_this_method": true, "net_moment_μB_per_formula_unit": 0.0, "site_moments_μB": {"Ti": [0.59, -0.59]}, "list_of_orders": [{"order": "the ground state's order (spins opposed in all of the Ti–Ti pairs at 4.01 Å and none at 4.17 Å)", "energy_meV_per_magnetic_atom": -13.8}, {"order": "spins opposed in all of the Ti–Ti pairs at 4.01 Å and all at 4.17 Å (0.4 μB on Ti)", "energy_meV_per_magnetic_atom": -7.7}, {"order": "spins opposed in none of the Ti–Ti pairs at 4.01 Å and all at 4.17 Å", "energy_meV_per_magnetic_atom": -1.3}, {"order": "parallel spins (0.2 μB on Ti)", "energy_meV_per_magnetic_atom": 0}]}, "ground_state": {"method": "r²SCAN", "program": "dft", "energy_above_hull_meV_per_atom": 35}, "notes_on_the_results": {"notes": ["By their coarse meshes of k-points, the list's energies can be several meV off.", "Spins are parallel out to 3.82 Å, and opposed in all of the Ti–Ti pairs at 4.02 Å and in none at 4.19 Å. The spins form alternating (010) layers, 4.0 Å apart.", "This is the lowest state found from ten collinear starts. The list's distances and energies, per Ti, are from rougher runs with fewer k-points, on the structure relaxed from parallel spins. With the two compared states relaxed and with the full k-points, this state lies 17.2 meV per Ti below the state without moments."]}}